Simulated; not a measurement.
{"formula": "SrTiO3", "space_group": "R-3c", "property": "point defect", "of": {"defect": "interstitial H"}, "method": {"name": "r²SCAN supercell at one k-point, searched from several starting structures in PBEsol, corrected for its size, and set against HSE06's band edges", "program": "VASP 6.6.1, with our DFT code for the band edges and the permittivity, and pydefect 0.10.1 for the correction", "known_error": "Hydrogen's levels were 0.07 eV from measured ones on average in eight semiconductors, though in wide gaps it came out deep where a shallow state is also seen; formation energies were 0.5 eV off for Schottky and Frenkel pairs, nearly all in halides, and a like calculation of neutral oxygen vacancies was 0.8 eV off."}, "notes": ["Charges from +1 to −1 were calculated, in a supercell of 60 atoms whose images lie 9.6 Å apart. There, at one mean-value k-point, away from Γ, VASP relaxed ten defect structures with PBEsol, and then, with r²SCAN, the best at each charge that the defect held. A relaxation stops, often at its first step in the second functional, once it is predicted to gain under 4 meV more in the first or 8 meV in the second, and that gain is counted. One that runs out of steps may have up to 50 meV left. The size correction (after Kumagai and Oba) uses a static permittivity taken as over 200. In our DFT code's perturbation theory with r²SCAN a polar vibration is imaginary, at 92i cm⁻¹, so the crystal has no static permittivity of its own, and that vibration is taken as real and very soft.", "Only its likeliest places were calculated, so a lower one may have been missed. Only the nearest neighbours are listed, so longer bonds may be left out. In such a compound of Ti, HSE06's gap may be too wide as well as too narrow, and the levels' depths err with it. The edges' error also passes into the formation energies of charged states, and of those with a shallow or localised carrier.", "The remaining notes are on the crystal's structure and ground state.", "The gap in r²SCAN is typically 20 to 30% too narrow, by our tests."], "caution": "Some of these results are doubtful; see the notes after them.", "structure": {"cell": {"a": 5.526, "c": 13.518}, "sites": [["Sr", "6a", 0, 0, 0.25], ["Ti", "6b", 0, 0, 0], ["O", "18e", 0.4815, 0, 0.25]], "relaxed_in": "r²SCAN", "starting_structure": "a calculated one from the Open Quantum Materials Database"}, "values": {"host_band_gap_eV": 3.4, "stable_charges": [1, 0], "transition_levels": [{"charges": "+1/0", "above_valence_band_eV": 3.4, "below_conduction_band_eV": 0.0, "kind": "shallow donor"}], "formation_energy_with_fermi_level_at_valence_band_top_eV": {"+1": -1.22, "0": 2.18}, "formation_energy_with_fermi_level_in_mid_gap_eV": 0.48, "growth_for_these_energies": {"favours_the_defect": "most", "chemical_potentials_from_elements_at_0_K_eV": {"H": -0.71}, "in_equilibrium_with": ["H₂ gas at 1000 K and 1 bar"]}}, "ground_state": {"method": "r²SCAN", "program": "our DFT code", "energy_above_hull_meV_per_atom": 0, "magnetic_order": "none"}, "notes_on_the_results": {"notes": ["By its imaginary polar vibration the perfect crystal would distort at 0 K, and these numbers are for the undistorted form.", "Aligned by the mean electrostatic potential, HSE06's valence-band top lies 0.70 eV below r²SCAN's, and its conduction-band bottom 0.40 eV above r²SCAN's, whose gap is 2.31 eV with the supercell's settings. Unless it is said below, a deep level stays put while those edges move, so its depth changes by that edge's shift.", "The level (+1/0) is shallow: no deeper state of its electron was found by a search that began in PBEsol, and a hydrogen-like model with a calculated band mass of 0.86 free-electron masses binds it by under 0.01 eV.", "At a charge of +1, it has 1 O at 0.97 Å.", "With the Fermi level at the valence-band top, the formation energy is 6.71 eV at a charge of −1. By these runs that charge is never stable, and in a larger cell the defect may not keep it.", "H₂ is taken as no richer than at 1000 K and 1 bar, and all else is at 0 K. Steam and hydrogen's other gaseous compounds are counted only as solids at 0 K, so in a crystal that hydrogen reduces easily the true formation energy is higher. With the Fermi level less than 1.22 eV above the valence-band top its energy is below zero, so it would form until it had pushed the Fermi level back."]}, "run_times": {"this_property": ["Our DFT code, r²SCAN single point, 2 runs (10 atoms): 6 s (4×4×4 k-mesh) and 6 s (7×7×7 k-mesh) on 4 vCPUs (AMD EPYC).", "Our DFT code, HSE06 single point (10 atoms, 4×4×4 k-mesh): 10 s on 16 vCPUs (AMD EPYC).", "Our DFT code, r²SCAN single point with band energies (10 atoms, 243 k-points, bands at 4 k-points): 7 s on 4 vCPUs (AMD EPYC).", "Our DFT code, r²SCAN DFPT Γ-point phonons, permittivity and Born charges with their ground state (10 atoms, 5×5×5 k-mesh, further k-points of its own for the field's response): 19 s on 16 vCPUs (AMD EPYC).", "pydefect, finite-size charge corrections, 12 runs: 2 to 5 s each on 4 vCPUs, summing to 37 s.", "Its runs, timed or not, include those on the perfect crystal, and any on an element, but not those behind its hull of competing phases."]}}